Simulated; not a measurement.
{"formula": "AuSiF6", "space_group": "P-1", "property": "relaxed structure and formation energy", "method": {"name": "r²SCAN+rVV10", "program": "dft", "known_error": "On layered crystals in our tests, it missed measured formation enthalpies by 0.08 eV per atom and volumes by 1.9% on average; but in 131 F-rich crystals, r²SCAN+rVV10, mostly without a U, made every volume smaller than the measured one, by 6% on average. Its competing phases and elements may have used any of our builds. Put on one zero, their energies agreed within 0.13 meV per atom in nine of ten, but about one magnetic run in fifty ended in another state."}, "notes": ["The values with spin–orbit coupling rest on a further run, with no atom moved and the spins started along c. All the others leave it out.", "The hull is built from a list of measured and predicted phases of these elements, in the same method. Most of those were relaxed by a learned potential and then loosely by DFT, which in a few left the potential's cell as it was.", "In our tests the cohesive energies of 22 transition metals missed by 0.4 eV per atom on average, and a compound carries its elements' errors in proportion.", "A label such as F1 counts that element's sites, in the structure's order.", "The formation energy is relative to fcc Au, diamond Si and F₂ molecules.", "Our list of phases has no other structure of this formula, so none was compared.", "Without a U, the gap in r²SCAN+rVV10 of a compound with moments on an open d shell can be several times too narrow.", "With spin–orbit coupling a gap in r²SCAN+rVV10 is usually too narrow, so it needn't be nearer the real one than the gap without.", "r²SCAN+rVV10 can choose the wrong magnetic order, or give one to a crystal that really has none."], "caution": "Some of these results are doubtful; see the notes after them.", "values": {"formation_energy_eV_per_atom": -2.474, "energy_above_hull_meV_per_atom": 43, "cohesive_energy_eV_per_atom": 4.22, "band_gap_eV": 1.51, "gap_is_direct": false, "least_direct_gap_eV": 1.83, "density_g_per_cm3": 5.85, "volume_Å3_per_atom": 12.03, "magnetic_order": "ferromagnetic", "kind_of_order_is_decided_in_this_method": false, "net_moment_μB_per_formula_unit": 1.0, "formation_energy_with_spin_orbit_eV_per_atom": -2.474, "band_gap_with_spin_orbit_eV": 1.38, "dimensions_of_bonding": 2, "is_polar": false, "nearest_neighbours_Å": {"Si–F": 1.64, "Au–F": 2.13}, "neighbours": {"Au": "6 F (2 at 2.13, 2 at 2.15 and 2 at 2.71 Å) [AuF₄ square, angles 82 to 98°; 2 more F at 3.05 Å]", "Si": "6 F (2 at 1.64 and 4 at 1.72 Å) [SiF₆ octahedron]", "F1": "1 Si at 1.72 Å and 1 Au at 2.13 Å (Si–F–Au 131°)", "F2": "1 Si at 1.72 Å and 1 Au at 2.15 Å (Si–F–Au 126°)", "F3": "1 Si at 1.64 Å and 1 Au at 2.71 Å (Si–F–Au 133°)"}, "shortest_distances_of_other_pairs_Å": {"Au–Si": 3.46}, "lowest_mixture_of_other_formulas": [{"formula": "SiF4", "space_group": "I-43m", "share_of_atoms": 0.625, "formation_energy_eV_per_atom": -3.401, "structure_is_from": "the Materials Project"}, {"formula": "Au3F8", "space_group": "P2_1/c", "share_of_atoms": 0.344, "formation_energy_eV_per_atom": -1.137, "structure_is_from": "the Materials Project"}, {"formula": "Au", "share_of_atoms": 0.031}], "energy_above_that_mixture_meV_per_atom": 43}, "structure": {"cell": {"a": 4.778, "b": 5.176, "c": 5.079, "alpha": 66.77, "beta": 89.24, "gamma": 59.21}, "sites": [["Au", "1a", 0, 0, 0], ["Si", "1f", 0.5, 0, 0.5], ["F", "2i", 0.1308, 0.1795, 0.2568], ["F", "2i", 0.27, 0.1719, 0.7184], ["F", "2i", 0.4975, 0.3426, 0.3182]], "relaxed_in": "r²SCAN+rVV10", "before_relaxation": {"source": "a guess, made by putting other elements into a known structure and scaling its cell", "space_group": "P-1", "cell": {"a": 5.113, "b": 5.177, "c": 5.443, "alpha": 62.46, "beta": 89.83, "gamma": 61.62}, "sites": [["Au", "1a", 0, 0, 0], ["Si", "1f", 0.5, 0, 0.5], ["F", "2i", 0.133, 0.114, 0.25], ["F", "2i", 0.247, 0.123, 0.748], ["F", "2i", 0.39, 0.471, 0.263]]}}, "notes_on_the_results": {"notes": ["DFT reaches this structure both by itself and after a learned potential has taken the relaxation's first steps. No distortion of lower symmetry was looked for, except any that an order of spins or orbitals brings, so the crystal may be unstable against one.", "Another state ties with parallel spins, which are shown by convention.", "In r²SCAN the crystal comes out antiferromagnetic instead.", "The lowest orders that were compared lie within 1 meV per magnetic atom of each other, so in this method the crystal would order only below about 10 K, if at all, unless other pairs of spins couple more strongly.", "The crystal's relaxation moved far from the starting structure.", "Through its 6 F, Au shares corners with 6 Si. Through its 6 F, Si shares corners with 6 Au.", "The strongest bonds, judged by their lengths, form layers, and the shortest contact between those is Au–F at 2.71 Å.", "The magnetic order is undecided, since the lowest states are too close to rank with confidence.", "The gap depends on the order: in r²SCAN+rVV10 and on the same k-points, another state, with opposed spins and no net moment, has a gap that is 0.11 eV wider.", "The band gap runs from the top of the valence bands at the zone-boundary point k = (0.5, 0, 0) in the majority spin to the bottom of the conduction bands at a point near k = (0.26, 0.37, 0.46) in the other. The least direct gap within one spin lies at a point near k = (0.33, 0.42, 0.5). Here k is in the reciprocal axes of the conventional cell."]}, "run_times": {"relaxation_and_ground_state": ["The learned potential PET-MAD, first guess at the structure, which DFT may not use (8 atoms): 15 s on 4 vCPUs (Intel Xeon).", "r²SCAN+rVV10 single point, 10 runs (8 atoms): from 7 s (100 k-points, light settings) to 14 s (100 k-points, spin-polarised) on 4 vCPUs (AMD EPYC), summing to 1.9 min.", "r²SCAN+rVV10 single point, 14 runs (spin-polarised, light settings): from 5 s (16 atoms, 60 k-points) to 11 s (16 atoms, 144 k-points) on 16 vCPUs (AMD EPYC), summing to 1.7 min.", "r²SCAN+rVV10 relaxation, 9 runs (spin-polarised): from 7 s (8 atoms, 100 k-points, 2 steps) to 25 s (16 atoms, 90 k-points, 13 steps) on 16 vCPUs (AMD EPYC), summing to 2.1 min.", "r²SCAN+rVV10 single point with band energies, 2 runs (8 atoms, 448 k-points, spin-polarised): 13 s (bands at 325 k-points) and 13 s (bands at 75 k-points) on 16 vCPUs (AMD EPYC).", "r²SCAN+rVV10 single point with band energies (8 atoms, 4×4×4 k-mesh, bands at 23 k-points, spin-polarised): 10 s on 4 vCPUs (AMD EPYC).", "r²SCAN+rVV10+SOC single point with band energies, 2 runs (8 atoms, 4×4×4 k-mesh): 8 s (with a search for the band edges over many further k-points) and 9 s (bands at 23 k-points) on 16 vCPUs (AMD EPYC).", "Together these used 82 vCPU-minutes."]}}